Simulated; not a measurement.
{"formula": "Y3NiIn3Si2", "space_group": "P-62m", "property": "electric field gradients and quadrupole couplings", "method": {"name": "r²SCAN", "program": "our DFT code", "known_error": "In our tests on 74 crystals, 83 quadrupole couplings of various elements lay typically 10% from the measured ones, and within 25% four times in five, though small ones can be far off."}, "notes": ["The gradients are for atoms at rest. Vzz is the tensor's principal value of largest size. A coupling is the size of eQVzz/h, for the isotope's tabulated quadrupole moment Q (Stone, IAEA, INDC(NDS)-0833, 2021).", "Spin–orbit coupling is left out, which can move the gradients at and beside In. In our tests it moved some heavy elements' by next to nothing, and Bi's in Bi₂Se₃ by over half.", "The gradient at Ni is less sure than the known error says. In our repeats of gradients over 0.3 × 10²¹ V/m² that passed our other checks, our DFT code's and VASP's sizes differed by over a quarter at 17 of 48 sites of Ni and 12 of 44 of Ir, against 4% of all others."], "caution": "Some of these results are doubtful; see the notes after them.", "structure": {"cell": {"a": 7.196, "c": 4.224}, "sites": [["Y", "3f", 0.4046, 0, 0], ["Ni", "1a", 0, 0, 0], ["In", "3g", 0.7577, 0, 0.5], ["Si", "2d", "1/3", "2/3", 0.5]], "relaxed_in": "r²SCAN", "starting_structure": "a calculated one from the Alexandria database"}, "values": {"sites": {"Y": {"Vzz_1e21_V_per_m2": -1.4, "asymmetry": 0.58}, "Ni": {"Vzz_1e21_V_per_m2": 1.52, "asymmetry": 0.0, "isotope": "61Ni", "quadrupole_coupling_size_MHz": 5.96, "highest_NQR_line_MHz": 2.98}, "In": {"Vzz_1e21_V_per_m2": -9.97, "asymmetry": 0.11, "Vzz_axis": "along c", "isotope": "115In", "quadrupole_coupling_size_MHz": 186, "highest_NQR_line_MHz": 31.0}, "Si": {"Vzz_1e21_V_per_m2": -4.03, "asymmetry": 0.0}}}, "ground_state": {"method": "r²SCAN", "program": "our DFT code", "energy_above_hull_meV_per_atom": 96, "magnetic_order": "none"}, "notes_on_the_results": {"notes": ["By Löwdin's projections, In's p orbital along the axis of Vzz holds 0.93 electrons, and the two across it 0.70 each on average. These counts move charge from anions to cations, so they compare only between sites with like neighbours, and to about 0.03 electron. In our tests such counts followed large changes of a gradient, but not always those of about 10%.", "At Y, Ni and Si, a coarser mesh of k-points may change the gradient by up to a quarter, or by 0.04 × 10²¹ V/m² where it is small."]}, "run_times": {"this_property": ["Our DFT code, r²SCAN single point with electric field gradients (9 atoms, 2,736 k-points): 21 s on 16 vCPUs (AMD EPYC).", "Our DFT code, r²SCAN single point with electric field gradients (9 atoms, 1,215 k-points): 39 s on 4 vCPUs (AMD EPYC).", "Our DFT code, r²SCAN single point (9 atoms, 588 k-points): 28 s on 4 vCPUs (AMD EPYC).", "Together these used 10 vCPU-minutes."]}}